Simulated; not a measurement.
{"formula": "Rb2AuI5", "space_group": "I4mm", "property": "refractive index and optical absorption", "method": {"name": "r²SCAN+rVV10 by independent particles, moved to HSE06's gap, without excitons, local fields, phonons or spin–orbit coupling", "program": "dft", "known_error": "In our tests on 54 crystals with direct gaps over 1.2 eV, it missed the refractive index measured below the gap by 3% on average, while Abbe numbers were about a quarter too high, and absorption near the edge was often only half the measured."}, "notes": ["If p, d or f levels of Au and I form a band edge, spin–orbit coupling mixes them, which can shrink the spread between polarisations.", "Coordinates of k are in the reciprocal axes of the conventional cell.", "The remaining notes are on the crystal's structure and ground state.", "With spin–orbit coupling a gap in r²SCAN+rVV10 is usually too narrow, so it needn't be nearer the real one than the gap without."], "caution": "Some of these results are doubtful; see the notes after them.", "structure": {"cell": {"a": 8.594, "c": 9.075}, "sites": [["Rb", "4b", 0, 0.5, 0], ["Au", "2a", 0, 0, 0.233], ["I", "2a", 0, 0, 0.8519], ["I", "8c", 0.2208, 0.2208, 0.2523]], "relaxed_in": "r²SCAN+rVV10", "starting_structure": "a calculated one from the Alexandria database"}, "values": {"refractive_index_at_long_wavelengths": 3.1, "electronic_permittivity": 10.4, "refractive_index_at_589_nm": 1.07, "refractive_index_at_589_nm_by_polarisation": {"across c": 0.63, "along c": 1.93}, "birefringence_at_long_wavelengths": 1.815, "birefringence_at_589_nm": 1.297, "abbe_number": null, "onset_of_direct_absorption_at_1_per_μm_eV": 0.92, "onset_above_band_gap_eV": 0.09, "onset_of_direct_absorption_at_10_per_μm_eV": 1.12, "direct_absorption_at_589_nm_per_μm": 38, "efficiency_of_an_ideal_solar_cell_0.5_μm_thick_by_direct_absorption_percent": 26.0}, "ground_state": {"method": "r²SCAN+rVV10", "program": "dft", "energy_above_hull_meV_per_atom": 25, "magnetic_order": "none"}, "notes_on_the_results": {"notes": ["Every transition is moved up by 0.25 eV, which makes the least direct gap 0.92 eV, as in HSE06. The band gap in HSE06 is 0.83 eV, and without phonons nothing is absorbed between the two.", "The transition across r²SCAN+rVV10's least direct gap, at the zone-boundary point k = (0.5, 0.5, 0), is allowed: its Kane energy 2|p|²/m is 2.31 eV, as a mean over polarisations (3.5 across c and 0.00 along c).", "Some polarisation reaches 1 per μm at 0.92 eV, and at 1.62 eV all of them do, a spread of 0.70 eV. By axis, it is first reached at 0.92 eV across c and 1.62 eV along c.", "Up to 8 eV, the mean ε₂, smoothed by 0.1 eV, has peaks of 22 at 1.4 eV, 4.1 at 4.4 eV and 7.1 at 7.2 eV.", "Light of 589 nm lies above the direct gap, so the index there is the real part of a complex one, which we haven't tested and which can change fast with the wavelength. The mean index doesn't rise from 656 nm to 486, where it is 1.42 and 1.10, so it has no Abbe number.", "The mean indices, the absorption, its onsets and the efficiency are from n and k averaged over the three principal polarisations, whose permittivities are the eigenvalues of the complex tensor. The electronic permittivity is the mean of those eigenvalues in the static limit, and so needn't be the mean index squared. At 589 nm the three polarisations have indices of 0.63, 0.63 and 1.93, and coefficients 4πk/λ of 56, 56 and 1.7 per μm. Where the polarisations differ much, a real film or powder can be far from their mean, depending on its grains' size and orientation. For the first and second polarisations, ε₁ is negative, and a flat face would reflect 73% of the light, so the coefficient says how fast light dies away inside the crystal, and not how much of a beam is absorbed. Strong transitions at lower photon energies push at least one polarisation's ε₁ near or below zero there. Local fields and those transitions' lifetimes would move and weaken that resonance, so the values at this wavelength are only rough.", "Sunlight (AM1.5G) offers 52.9 mA/cm² above the band gap of 0.83 eV, of which a film 500 nm thick on a mirror, with no reflection at its front, absorbs 51.8 by direct transitions. With only the radiative loss of a perfect absorber with that gap, a film's efficiency would be 26.0%.", "Spin–orbit coupling, which is left out, narrows the least direct gap by 0.09 eV, and may move the onsets by as much.", "The onsets share the error of HSE06's gap. In our one test on a compound with trivalent Cu, Ag or Au, the mixed-valent AgO, HSE06's gap was a few tenths of an eV narrower than the measured one. But that measurement is probably of its wider, direct gap, so the test may show no error. HSE06 often overstates other metals' gaps between d levels.", "The remaining notes are on the crystal's structure and ground state.", "The crystal's relaxation moved far from the starting structure.", "In our tests on compounds of Rh, Ir, Pd, Pt or Au with oxygen or a halogen, so narrow a gap in r²SCAN+rVV10 was typically 45 to 65% narrower than HSE06's, which may itself be too wide."]}, "run_times": {"this_property": ["HSE06 single point with band energies (8 atoms, 75 k-points, bands at 4 k-points): 37 s on 16 vCPUs (AMD EPYC).", "r²SCAN+rVV10 single point with independent-particle optics (8 atoms, 5×5×5 k-mesh, 117 bands, k·p interpolation between the k-points): 1.7 min on 4 vCPUs (Intel Xeon).", "r²SCAN+rVV10 single point with independent-particle optics (8 atoms, 5×5×5 k-mesh, 1 k-point for the optics, 15 empty bands): 80 s on 4 vCPUs (Intel Xeon).", "Together these used 22 vCPU-minutes."]}}